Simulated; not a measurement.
{"formula": "Li2Pd3B", "space_group": "P4_332", "property": "relaxed structure and ground state", "method": {"name": "r²SCAN+D4", "program": "dft", "in_general": "The crystal is relaxed with density functional theory in a plane-wave PAW code, using r²SCAN+D4, with spin. That is r²SCAN, a meta-GGA functional, with the D4 correction for dispersion forces. DFT starts from a learned potential's guess (PET-MAD or PET-OMat) where that lies near the starting structure, and from the starting structure too where the guess goes far. A few collinear magnetic orders are tried wherever a moment survives, and the relaxation keeps the starting symmetry unless such an order lowers it. All this is at 0 K, for perfectly ordered crystals, without zero-point energy, spin–orbit coupling or a Hubbard U. D4 adds an attraction between pairs of atoms, whose strength goes by their elements, their numbers of neighbours and their estimated charges, and a term for triples. For many elements the pairs' strength can change abruptly with the number of neighbours, which put steps of up to 40 meV per atom in the energies of their measured crystals as we scaled the cells. Such steps turned up with Be, Na, Mg, K, Ca, Cr, Mn, Fe, Co, Ni, Rb, Sr, Tc, Ru, Pd, In, Sn, Cs, Ba, Eu, Re, Os, Tl and Pb, though seldom with some of them. Smaller ones, of up to about 7 meV per atom, also turned up with some of the other elements, most often Mo and W."}, "notes": ["The dispersion term of r²SCAN+D4 can change abruptly with an atom's number of neighbours. As we scaled measured crystals' cells, this put steps of up to 23 meV per atom in the energies of some with Pd. We didn't check this crystal or its elements' references for such a step. One could make its cell and energy wrong."], "structure": {"cell": {"a": 6.749}, "sites": [["Li", "8c", 0.4454, 0.4454, 0.4454], ["Pd", "12d", 0.125, 0.6938, 0.5562], ["B", "4a", 0.125, 0.125, 0.125]], "relaxed_in": "r²SCAN+D4", "starting_structure": "a measured one from the Crystallography Open Database", "before_relaxation": {"space_group": "P4_332", "cell": {"a": 6.753}, "sites": [["Li", "8c", 0.4428, 0.4428, 0.4428], ["Pd", "12d", 0.125, 0.6958, 0.5542], ["B", "4a", 0.125, 0.125, 0.125]]}}, "values": {"volume_Å3_per_atom": 12.81, "density_g_per_cm3": 7.43, "formation_energy_eV_per_atom": -0.449, "band_gap_eV": 0.0, "magnetic_order": "none"}, "measured": ["Measured at an unlisted temperature: a = 6.753 Å (Eibenstein and Jung, Journal of Solid State Chemistry, 1997; COD 1511224). The relaxed volume is 0.2% smaller. In the measured cell, the relaxed fractional coordinates put every atom within 0.03 Å of its measured place."], "notes_on_the_results": {"notes": ["Relaxed Li₂Pd₃B: space group P4_332, 24 atoms in the primitive cell, 12.81 Å³ per atom, 7.43 g/cm³", "Neighbours: Li has 3 Li at 2.57 Å and 9 Pd (3 at 2.72, 3 at 2.83 and 3 at 2.84 Å). Pd has 2 B at 2.13 Å (151° apart), 6 Li (2 at 2.72, 2 at 2.83 and 2 at 2.84 Å) and 6 Pd (4 at 2.77 and 2 at 2.99 Å). B has 6 Pd at 2.13 Å.", "Formation energy: −0.449 eV per atom, from bcc Li (space group Im-3m), fcc Pd (space group Fm-3m, ferromagnetic in r²SCAN+D4, unlike the real metal; the moments lower it by about 10 meV per atom) and α-rhombohedral B (space group R-3m).", "Magnetism: no moments. No lower state came from starting with parallel or opposed spins.", "Band gap (r²SCAN+D4): none, so it is a metal. The density of states at the Fermi level, averaged over about 0.1 eV, is 0.36 per eV per atom."]}, "run_times": {"this_calculation": ["r²SCAN+D4 single point, 6 runs (24 atoms): from 12 s (128 k-points, light settings) to 26 s (108 k-points, spin-polarised, light settings) on 4 vCPUs (AMD EPYC), summing to 1.8 min.", "r²SCAN+D4 single point, 5 runs: from 11 s (24 atoms, 500 k-points) to 2.2 min (48 atoms, 54 k-points, spin-polarised, light settings) on 16 vCPUs, summing to 3.6 min.", "r²SCAN+D4 relaxation (24 atoms, 128 k-points, 6 steps): 9 s on 16 vCPUs (AMD EPYC).", "r²SCAN+D4 single point with band energies (24 atoms, 128 k-points, bands at 48 k-points): 10 s on 16 vCPUs (AMD EPYC).", "Together these used 70 vCPU-minutes."]}}